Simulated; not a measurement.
{"formula": "YZrTe4", "space_group": "P2/m", "property": "one free layer's structure and bands, and the energy to peel it off the crystal", "method": {"name": "r²SCAN+rVV10", "program": "dft", "known_error": "In our tests its exfoliation energies lay within the wide scatter of measurements for three crystals and 35% under the one measurement for a fourth, and of gapless layers only graphene has been compared, whose work function it put 0.3 eV too low."}, "notes": ["The layer's values leave out spin–orbit coupling.", "The shortest contact between the crystal's layers is Te–Te.", "The layer was relaxed with about 14 Å of vacuum between its images, keeping its symmetry, and wasn't tested for distortions or unstable vibrations. Its cell is converged to about 0.3% by its stress, with any steps made between relaxations in fixed cells.", "The space group and the ground state are the bulk crystal's, as are the sizes of the errors in the later notes, though their warnings about the method hold for the layer too."], "structure": {"free_layer": {"layer_group_in_its_standard_setting": "p2/m11", "cell": {"a": 4.021, "b": 7.106, "gamma": 90.0}, "columns": ["element", "x", "y", "height_Å"], "atoms": [["Y", 0.0, 0.0, 0.0], ["Zr", 0.5, 0.5, 0.0], ["Te", 0.5, 0.8142, -1.862], ["Te", 0.0, 0.3456, -1.808], ["Te", 0.0, 0.6544, 1.808], ["Te", 0.5, 0.1858, 1.862]], "relaxed_in": "r²SCAN+rVV10"}, "bulk_crystal": {"cell": {"a": 6.653, "b": 4.089, "c": 7.203, "beta": 90.23}, "sites": [["Y", "1a", 0, 0, 0], ["Zr", "1f", 0, 0.5, 0.5], ["Te", "2m", 0.2634, 0, 0.3462], ["Te", "2n", 0.2707, 0.5, 0.8169]], "relaxed_in": "r²SCAN+rVV10", "starting_structure": "a calculated one from the Alexandria database"}}, "values": {"exfoliation_energy_meV_per_Å2": 22.2, "exfoliation_energy_meV_per_atom": 109, "layer_band_gap_eV": 0.0, "layer_states_at_fermi_level_per_eV_per_atom": 0.38, "layer_work_function_eV": 5.91, "layer_magnetic_order": "none", "layer_thickness_between_outermost_nuclei_Å": 3.72, "layer_strain_when_freed_percent": {"least": -1.7, "greatest": -1.3}, "layer_spacing_in_the_crystal_Å": 6.65, "shortest_contact_between_layers_Å": 3.84}, "ground_state": {"method": "r²SCAN+rVV10", "program": "dft", "energy_above_hull_meV_per_atom": 109, "magnetic_order": "none"}, "run_times": {"this_property": ["r²SCAN+rVV10 single point, 11 runs (6 atoms): from 11 s to 81 s (both of those: 1,120 k-points) on 16 vCPUs, summing to 4.2 min.", "r²SCAN+rVV10 single point, 2 runs (6 atoms, 112 k-points, cell with vacuum): 34 to 46 s each on 4 vCPUs (Intel Xeon).", "r²SCAN+rVV10 relaxation in a fixed cell, 5 runs (6 atoms, 112 k-points, cell with vacuum): from 11 s (5 steps) to 23 s (4 steps) on 16 vCPUs, summing to 74 s.", "r²SCAN+rVV10 single point with band energies (6 atoms, 112 k-points, bands at 139 k-points, cell with vacuum): 11 s on 16 vCPUs (AMD EPYC).", "Together these used 95 vCPU-minutes."]}}